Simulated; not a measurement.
{"formula": "FeNi5Al4", "space_group": "P4/mmm", "property": "plasma frequency and Fermi velocity", "method": {"name": "r²SCAN", "program": "The DFT code and BoltzTraP2 26.3.1", "known_error": "In our tests on 28 metals, its plasma frequencies missed the measured ones by 13% in the median and were mostly too high, most of all in the magnets Fe and FeSn, at 1.7 and 2.6 times the measured."}, "notes": ["BoltzTraP2 interpolated the bands from 455 irreducible k-points. The sums over the Fermi surface are at 300 K, without spin–orbit coupling. The plasma frequency is Drude's, unscreened. All electrons are taken to have one mean free path λ, which isn't calculated. Correlations that make electrons heavier are left out.", "These are the figures of the magnetic order that is given, and can change much with that order.", "The remaining notes are on the crystal's structure and ground state.", "r²SCAN puts the magnetic metals Cr, Fe and Co too low in energy beside many of their compounds, so one that has been made can seem unstable, most of all where that element is among its competing phases.", "r²SCAN can give a metal moments that are too large, or that the real one lacks, and can choose the wrong order."], "caution": "The crystal's structure or ground state is in some doubt; see the notes after the results.", "structure": {"cell": {"a": 2.858, "c": 14.325}, "sites": [["Fe", "1a", 0, 0, 0], ["Ni", "1d", 0.5, 0.5, 0.5], ["Ni", "2h", 0.5, 0.5, 0.0985], ["Ni", "2h", 0.5, 0.5, 0.2997], ["Al", "2g", 0, 0, 0.199], ["Al", "2g", 0, 0, 0.3997]], "relaxed_in": "r²SCAN", "starting_structure": "a calculated one from the Alexandria database"}, "values": {"plasma_frequency_eV": 5.73, "rms_fermi_velocity_1e5_m_per_s": 5.36, "resistivity_times_mean_free_path_1e-16_ohm_m2": 8.83, "lowest_plasma_frequency_eV": 5.18, "highest_plasma_frequency_eV": 5.98, "resistivity_times_mean_free_path_along_best_axis_1e-16_ohm_m2": 7.88, "resistivity_times_mean_free_path_along_worst_axis_1e-16_ohm_m2": 11.6, "spin_polarisation_of_current_percent": 26}, "ground_state": {"method": "r²SCAN", "program": "dft", "energy_above_hull_meV_per_atom": 32, "magnetic_order": "ferromagnetic", "kind_of_order_is_decided_in_this_method": false}, "notes_on_the_results": {"notes": ["The plasma frequency is 5.98 eV in the ab plane and 5.18 along c, with a root mean square of 5.73.", "The resistivity times λ is 7.88 × 10⁻¹⁶ Ω m² in the ab plane and 11.6 along c, with a harmonic mean of 8.83.", "The mean plasma frequency is 4.55 eV for the majority spin and 3.48 eV for the minority spin, which add in squares. In these sums the two spins have 0.19 and 0.33 states per eV and atom, with root-mean-square velocities of 7.06 and 4.08 × 10⁵ m/s. With one relaxation time, the current's spin polarisation is 26%, in favour of the majority spin.", "The remaining notes are on the crystal's structure and ground state.", "The magnetic order is undecided, since the lowest states are too close to rank with confidence."]}, "run_times": {"this_property": ["r²SCAN single point with band energies, 5 runs (10 atoms, 784 k-points, spin-polarised): from 11 s (bands at 84 k-points) to 25 s (bands at 320 k-points) on 16 vCPUs, summing to 98 s.", "BoltzTraP2, band interpolation and Boltzmann transport, 3 runs (10 atoms): from 14 s (13 bands, 455 irreducible k-points) to 18 s (13 bands, 180 irreducible k-points) on 4 vCPUs (AMD EPYC), summing to 49 s.", "Together these used 29 vCPU-minutes."]}}